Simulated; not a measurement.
{"material": "amorphous SiO₂/largely crystalline HfO₂ with an oxide layer of 50% Be and 50% Nb", "family": "dipole layers between amorphous silica and largely crystalline hafnia", "design": {"dopant": "Nb", "codopant": "Be", "share": 50}, "added_cations_1e14_per_cm2": {"Be": 3.63, "Nb": 3.63}, "method": "Learned potentials made this structure. NEP89 quenched the two films, and PET-MAD relaxed them, and then, with every mass set to 25 u, melted the middle of the stack at 5000 K, held it at 3200 K for 4.5 ps, cooled it to 1400 K in 9 ps and then to 100 K, and relaxed it. r²SCAN at 500 eV (PAW, Γ point, dipole correction) then relaxed it for up to 12 steps, towards 0.12 eV/Å. Atoms tagged 0 stayed where the potentials put them, and those tagged 2 moved as one body. The undoped stacks' and crystalline oxides' values were calculated beforehand in the DFT code, with the same PAW files. A threshold shift is the vacuum step of a blank, which is the same stack with a layer of HfO₂, less this stack's.", "check_against_measurements": "This method missed its check: for six elements, differences between mean shifts were 0.32 V off, where 0.25 was allowed and predicting no change gives 0.44. That supports a large change's direction, and not its size. The other quantities are unchecked. No measured shift was compared for Be. No measured shift was compared for Nb.", "limits": "There is no silicon channel, gate metal or fixed charge, and the layer was put at the interface by hand. The potentials have no explicit long-range electrostatics. PET-MAD's energies favour large dipoles more than r²SCAN's do, so it probably exaggerates differences between layers. The slab's free faces can set its gap. The melt's height is fixed by an assumed volume for each oxide, which the added thickness mostly repeats.", "note": "This is one small glass. Its step scatters from glass to glass by 0.6 to 1.2 V, depending on the layer, so only the mean of many is a prediction. A state's shares are as the DFT code divides it among the atoms, and another division would give other shares.", "zero_of_the_shifts": "The blank only adds HfO₂ to HfO₂, which should shift nothing, yet its vacuum step lies 0.26 ± 0.05 V from that of the stack with no layer, for an unknown cause. So the zero of these shifts is unsure by about that much, and those from the blank were mostly more negative than the measured ones. This layer's mean shift is negative from the blank and positive from the stack with no layer, so the calculation doesn't show which way it moves a threshold.", "threshold_shift_of_all_cells_V": {"mean": -0.103, "standard_error": 0.074, "cells": 126, "mean_from_the_stack_with_no_layer": 0.166}, "r2SCAN": {"vacuum_step_hafnia_less_silica_eV": -1.807, "slab_gap_eV": 3.437, "highest_filled_state_shares": {"Si": 0.03, "O": 0.94, "Hf": 0.0, "Nb": 0.01, "Be": 0.02}, "lowest_empty_state_shares": {"Si": 0.0, "O": 0.3, "Hf": 0.05, "Nb": 0.64, "Be": 0.0}, "threshold_shift_V": -0.285, "largest_force_left_eV_per_angstrom": 0.804, "dopants": {"Be": {"effective_coordination_number": 3.33, "oxygen_bond_angstrom": 1.586, "share_of_its_oxygens_on_Si": 0.46, "share_of_its_oxygens_on_Hf": 0.31}, "Nb": {"effective_coordination_number": 4.5, "oxygen_bond_angstrom": 1.922, "share_of_its_oxygens_on_Si": 0.21, "share_of_its_oxygens_on_Hf": 0.58}}, "Si_O_Si_bridges": 44, "oxygens_on_one_Si": 8, "O_O_bonds": 0}, "structure_from_the_learned_potentials": {"cell_angstrom": [10.5, 10.5, 29.0], "elements": "Si O Si Si Si O O O O Si O O Si O O O O O Si O O Si O O Si Si O Si O Si O O O O Si O O Si O Si O O O Si Si O Si Si Si O Si O O O Si O O O O O O O O Si O O O O O Si O O O Hf Hf Hf Hf Hf Hf O Hf O Hf O O O O O Hf Hf O O O O Hf O O O Hf O O O O O Hf O O O O Hf Hf Hf Hf O O O O O O O O Hf O Hf O O O Hf O O O O Hf O O O O Hf O Hf O O Hf O Nb Nb O Be O Nb Be O Be O O O Be O O O O O Nb O O O", "tags": "1111011000111011111000110010011000100100011110010011110001100100001101111212212111112121222112222111121212112122121122111121122111221122222212221111111111111111111111", "positions_angstrom": [[5.569, 9.031, 11.088], [6.846, 9.875, 11.57], [5.092, 6.213, 14.609], [2.316, 7.358, 9.709], [8.864, 7.868, 6.533], [6.327, 1.394, 13.371], [1.66, 6.166, 10.612], [5.533, 2.681, 6.87], [7.373, 4.471, 6.23], [2.384, 2.802, 9.086], [0.133, 1.769, 11.793], [9.11, 3.631, 10.446], [4.784, 4.708, 11.923], [10.433, 10.126, 8.761], [4.5, 9.945, 10.304], [8.7, 0.693, 10.102], [8.737, 8.503, 10.419], [3.236, 1.712, 9.895], [7.765, 7.523, 9.579], [9.747, 3.645, 5.582], [7.304, 3.575, 8.675], [9.928, 2.061, 5.962], [3.847, 7.179, 14.941], [2.175, 8.628, 13.542], [4.35, 5.27, 8.99], [6.373, 3.944, 7.381], [2.358, 8.568, 10.8], [0.784, 9.171, 7.749], [3.167, 4.187, 8.871], [2.318, 7.283, 14.403], [0.501, 4.378, 12.059], [6.188, 0.344, 5.852], [8.029, 0.079, 7.697], [1.421, 7.861, 8.435], [0.037, 3.207, 11.053], [2.064, 2.247, 7.623], [4.922, 0.519, 8.204], [1.145, 1.197, 12.927], [10.311, 8.581, 6.612], [8.949, 4.845, 6.363], [3.718, 6.763, 9.07], [1.826, 6.112, 13.386], [5.026, 4.956, 15.715], [8.506, 4.52, 9.24], [4.664, 0.944, 9.742], [1.906, 10.106, 7.066], [2.13, 1.106, 6.489], [8.434, 9.928, 11.174], [5.07, 1.144, 6.704], [5.334, 5.141, 7.722], [2.905, 9.204, 12.19], [4.496, 8.71, 12.326], [5.765, 1.748, 10.532], [8.022, 5.942, 9.85], [7.746, 10.481, 6.091], [3.649, 1.097, 5.906], [9.071, 6.394, 5.858], [5.162, 5.067, 10.394], [1.549, 2.501, 13.795], [9.815, 1.931, 7.591], [0.899, 1.515, 5.491], [2.322, 0.252, 12.337], [9.45, 4.824, 7.92], [9.256, 0.728, 8.53], [8.181, 7.773, 8.018], [7.981, 8.925, 5.652], [3.175, 4.425, 11.919], [5.709, 3.523, 12.459], [8.751, 1.072, 5.374], [1.812, 5.3, 11.979], [6.228, 7.868, 10.112], [1.005, 3.131, 9.788], [1.817, 9.032, 19.674], [7.116, 9.162, 23.197], [5.308, 7.62, 18.283], [8.866, 6.578, 22.098], [5.363, 1.326, 22.095], [3.648, 4.932, 19.503], [5.364, 6.575, 22.099], [6.582, 6.088, 17.817], [7.234, 4.984, 19.462], [5.75, 2.066, 16.277], [8.889, 2.262, 18.216], [9.031, 9.28, 15.466], [1.862, 10.457, 23.566], [8.895, 0.995, 19.992], [0.119, 5.169, 21.618], [0.126, 3.634, 17.645], [0.115, 9.164, 23.197], [1.864, 6.576, 22.102], [0.111, 10.418, 21.613], [8.823, 9.137, 19.089], [8.994, 1.735, 16.186], [3.612, 10.413, 21.611], [0.115, 3.912, 23.199], [7.115, 2.439, 21.807], [1.862, 2.762, 23.623], [5.287, 6.367, 19.945], [0.575, 5.292, 16.135], [1.906, 1.053, 19.965], [7.615, 3.92, 17.574], [8.866, 8.013, 23.624], [1.754, 2.089, 16.198], [5.364, 10.454, 23.568], [7.134, 10.197, 19.502], [0.115, 7.695, 21.807], [3.648, 3.607, 17.81], [10.123, 3.976, 14.978], [8.862, 10.455, 23.572], [3.6, 10.169, 19.517], [8.866, 1.327, 22.097], [3.615, 9.162, 23.196], [0.082, 10.138, 19.481], [1.864, 8.016, 23.626], [5.292, 1.035, 19.956], [6.996, 8.708, 17.567], [7.116, 10.412, 21.612], [3.614, 7.688, 21.81], [5.426, 9.04, 19.696], [8.869, 6.214, 19.923], [3.621, 8.726, 17.918], [5.271, 2.225, 18.2], [0.114, 2.446, 21.804], [1.892, 2.306, 18.276], [7.127, 1.212, 18.215], [7.115, 7.689, 21.808], [8.861, 5.204, 23.569], [1.906, 7.599, 18.226], [0.2, 8.737, 17.692], [2.361, 4.534, 15.756], [5.364, 2.762, 23.622], [3.61, 5.161, 21.616], [0.055, 4.926, 19.533], [5.498, 3.807, 19.519], [7.112, 5.163, 21.614], [3.613, 2.439, 21.808], [5.362, 5.204, 23.571], [3.613, 3.911, 23.199], [8.866, 2.763, 23.625], [1.862, 1.328, 22.094], [3.583, 1.064, 18.053], [5.365, 8.014, 23.622], [7.114, 3.91, 23.197], [1.864, 5.205, 23.578], [5.756, 2.684, 14.537], [0.054, 2.205, 15.384], [1.993, 6.382, 19.944], [3.674, 4.81, 16.659], [1.858, 3.815, 19.662], [8.874, 8.384, 17.032], [6.034, 2.077, 11.964], [3.954, 2.755, 14.421], [9.483, 9.971, 14.031], [5.042, 5.878, 13.035], [7.286, 4.037, 14.829], [8.941, 6.487, 16.372], [2.555, 3.029, 14.95], [9.195, 9.904, 12.573], [0.158, 0.572, 14.169], [0.516, 6.095, 17.963], [1.391, 7.168, 15.738], [6.529, 6.794, 15.094], [7.329, 5.312, 16.137], [8.906, 3.689, 19.704], [3.6, 6.152, 17.815], [0.156, 1.101, 18.132]]}, "structure_after_r2SCAN": {"cell_angstrom": [10.5, 10.5, 29.0], "elements": "Si O Si Si Si O O O O Si O O Si O O O O O Si O O Si O O Si Si O Si O Si O O O O Si O O Si O Si O O O Si Si O Si Si Si O Si O O O Si O O O O O O O O Si O O O O O Si O O O Hf Hf Hf Hf Hf Hf O Hf O Hf O O O O O Hf Hf O O O O Hf O O O Hf O O O O O Hf O O O O Hf Hf Hf Hf O O O O O O O O Hf O Hf O O O Hf O O O O Hf O O O O Hf O Hf O O Hf O Nb Nb O Be O Nb Be O Be O O O Be O O O O O Nb O O O", "tags": "1111011000111011111000110010011000100100011110010011110001100100001101111212212111112121222112222111121212112122121122111121122111221122222212221111111111111111111111", "positions_angstrom": [[5.698, 9.069, 11.05], [6.968, 9.88, 11.565], [5.534, 5.988, 14.417], [2.338, 7.389, 9.694], [8.864, 7.868, 6.533], [6.834, 1.527, 13.086], [1.683, 6.266, 10.69], [5.533, 2.681, 6.87], [7.373, 4.471, 6.23], [2.384, 2.802, 9.086], [0.255, 1.816, 11.756], [9.151, 3.688, 10.474], [4.975, 4.79, 11.86], [10.433, 10.126, 8.761], [4.576, 10.074, 10.429], [8.755, 0.718, 10.112], [8.806, 8.492, 10.409], [3.288, 1.766, 9.914], [7.814, 7.534, 9.569], [9.747, 3.645, 5.582], [7.304, 3.575, 8.675], [9.928, 2.061, 5.962], [4.294, 7.023, 14.616], [2.451, 8.607, 13.425], [4.35, 5.27, 8.99], [6.373, 3.944, 7.381], [2.47, 8.636, 10.706], [0.784, 9.171, 7.749], [3.167, 4.187, 8.871], [2.752, 7.307, 14.286], [0.648, 4.389, 12.068], [6.188, 0.344, 5.852], [8.029, 0.079, 7.697], [1.421, 7.861, 8.435], [0.092, 3.257, 11.047], [2.064, 2.247, 7.623], [4.922, 0.519, 8.204], [1.336, 1.21, 12.806], [10.311, 8.581, 6.612], [8.949, 4.845, 6.363], [3.718, 6.763, 9.07], [1.857, 6.123, 13.526], [5.132, 4.577, 15.148], [8.506, 4.53, 9.239], [4.728, 1.017, 9.72], [1.906, 10.106, 7.066], [2.13, 1.106, 6.489], [8.553, 9.931, 11.168], [5.07, 1.144, 6.704], [5.334, 5.141, 7.722], [3.114, 9.249, 12.056], [4.647, 8.626, 12.24], [5.914, 1.817, 10.359], [8.041, 5.953, 9.862], [7.746, 10.481, 6.091], [3.649, 1.097, 5.906], [9.071, 6.394, 5.858], [5.255, 5.051, 10.312], [1.802, 2.516, 13.676], [9.815, 1.931, 7.591], [0.899, 1.515, 5.491], [2.516, 0.277, 12.225], [9.45, 4.824, 7.92], [9.256, 0.728, 8.53], [8.181, 7.773, 8.018], [7.981, 8.925, 5.652], [3.362, 4.734, 12.042], [5.658, 3.454, 12.368], [8.751, 1.072, 5.374], [1.898, 5.389, 12.028], [6.278, 7.937, 10.025], [1.006, 3.179, 9.751], [2.4, 8.653, 19.426], [7.705, 8.75, 22.914], [5.911, 7.248, 17.952], [9.455, 6.166, 21.815], [5.952, 0.914, 21.812], [4.211, 4.565, 19.184], [5.952, 6.163, 21.816], [7.315, 5.784, 17.558], [7.838, 4.642, 19.181], [6.407, 2.1, 16.072], [9.454, 1.884, 18.039], [9.522, 9.197, 15.325], [2.451, 10.044, 23.283], [9.444, 0.606, 19.739], [0.708, 4.757, 21.336], [0.633, 3.13, 17.379], [0.704, 8.752, 22.915], [2.452, 6.164, 21.819], [0.7, 10.006, 21.33], [9.343, 8.762, 18.883], [9.459, 1.483, 15.974], [4.201, 10.001, 21.328], [0.704, 3.5, 22.916], [7.704, 2.027, 21.524], [2.451, 2.35, 23.34], [5.869, 5.982, 19.628], [1.094, 5.312, 15.702], [2.485, 0.66, 19.684], [8.397, 3.704, 17.288], [9.455, 7.601, 23.342], [2.209, 1.68, 15.949], [5.952, 10.042, 23.285], [7.65, 9.836, 19.219], [0.704, 7.282, 21.524], [4.151, 3.24, 17.503], [10.224, 4.016, 15.015], [9.451, 10.043, 23.289], [4.171, 9.78, 19.227], [9.454, 0.914, 21.814], [4.204, 8.75, 22.913], [0.643, 9.741, 19.236], [2.453, 7.604, 23.343], [5.855, 0.647, 19.686], [7.511, 8.488, 17.324], [7.705, 10.0, 21.329], [4.202, 7.276, 21.527], [5.98, 8.638, 19.414], [9.484, 5.846, 19.64], [4.191, 8.348, 17.65], [5.797, 1.868, 17.912], [0.703, 2.034, 21.522], [2.428, 1.902, 17.985], [7.659, 0.884, 17.942], [7.704, 7.277, 21.525], [9.45, 4.792, 23.286], [2.468, 7.262, 17.946], [0.727, 8.415, 17.516], [2.67, 4.182, 15.549], [5.953, 2.35, 23.339], [4.2, 4.749, 21.333], [0.643, 4.549, 19.243], [6.087, 3.455, 19.163], [7.701, 4.751, 21.331], [4.202, 2.027, 21.525], [5.951, 4.792, 23.289], [4.202, 3.499, 22.916], [9.455, 2.351, 23.342], [2.45, 0.916, 21.811], [4.149, 0.674, 17.752], [5.954, 7.601, 23.339], [7.704, 3.498, 22.914], [2.453, 4.793, 23.295], [6.032, 2.596, 14.329], [0.459, 2.222, 15.357], [2.554, 5.986, 19.652], [4.056, 4.452, 16.35], [2.407, 3.431, 19.361], [9.401, 8.195, 16.812], [6.278, 2.159, 11.765], [4.301, 2.131, 14.361], [9.808, 9.996, 13.948], [5.65, 5.887, 12.812], [7.628, 3.985, 14.503], [9.588, 6.431, 16.008], [2.944, 2.633, 14.798], [9.372, 9.889, 12.526], [0.454, 0.572, 14.055], [1.118, 5.682, 17.631], [2.045, 7.169, 15.731], [6.882, 6.454, 15.178], [8.133, 5.01, 15.86], [9.482, 3.319, 19.488], [4.173, 5.776, 17.489], [0.675, 0.69, 17.901]]}, "run_times": ["melt and quench of 2 cells with the learned potential PET-MAD, 64 runs (166 atoms): 3,505 to 8,430 s each on 4 vCPUs (AMD EPYC).", "r²SCAN relaxation, 128 runs (166 atoms): 115 to 928 s each on 16 vCPUs (AMD EPYC, Intel Xeon).", "HSE06 single point, 4 runs (166 atoms): 408 to 660 s each on 16 vCPUs (AMD EPYC, Intel Xeon)."]}